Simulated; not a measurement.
{"formula": "Ba4Ag", "space_group": "Pm-3m", "property": "Bader charges", "method": {"name": "r²SCAN, with Bader's analysis of the density", "program": "our DFT code", "known_error": "In our tests on over 100 crystals, our DFT code's and VASP's mean charges of an element differed by 0.01 e in the median, and by about 0.3 e at most, in perchlorates, where our DFT code's match a calculation with all the electrons."}, "notes": ["Sites are numbered by element in the order of the structure's list, and are given only where an element's atoms differ by 0.05 e or more.", "A Bader charge is not an oxidation state: in a salt it's usually smaller, and in an alloy it also counts how the atoms share the space.", "Our own script averages the atoms' charges, and gives any maximum of the density on a bond between two like atoms of a non-metal or metalloid to those atoms.", "Electrons between the atoms, as in an electride, count as an atom's unless the density has a maximum there.", "The remaining notes are on the crystal's structure and ground state.", "Another structure of this formula, one from Alexandria in space group I4/m, lies 23 meV per atom below the crystal."], "structure": {"cell": {"a": 6.663}, "sites": [["Ba", "1a", 0, 0, 0], ["Ba", "3c", 0, 0.5, 0.5], ["Ag", "1b", 0.5, 0.5, 0.5]], "relaxed_in": "r²SCAN", "starting_structure": "a calculated one from the Alexandria database"}, "values": {"mean_charges_e": {"Ba": 0.43, "Ag": -1.72}, "charges_of_unlike_sites_e": {"Ba1": -0.25, "Ba2": 0.66}, "mean_basin_volumes_Å3": {"Ba": 60.2, "Ag": 55.0}}, "ground_state": {"method": "r²SCAN", "program": "our DFT code", "energy_above_hull_meV_per_atom": 37, "magnetic_order": "none"}, "run_times": {"this_property": ["Our DFT code, r²SCAN single point with Bader charges (5 atoms, 500 k-points): 12 s on 4 vCPUs (AMD EPYC)."]}}